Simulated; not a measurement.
{"formula": "V2Mo3Cr", "space_group": "Cmmm", "property": "electric field gradients and quadrupole couplings", "method": {"name": "r²SCAN", "program": "dft", "known_error": "In our tests on 74 crystals, 83 quadrupole couplings of various elements lay typically 10% from the measured ones, and within 25% four times in five, though small ones can be far off."}, "notes": ["The remaining notes are on the crystal's structure and ground state.", "r²SCAN puts the magnetic metals Cr, Fe and Co too low in energy beside many of their compounds, so one that has been made can seem unstable, most of all where that element is among its competing phases."], "caution": "Some of these results are doubtful; see the notes after them.", "values": {"sites": null}, "structure": {"cell": {"a": 4.299, "b": 12.893, "c": 6.082}, "sites": [["V", "2a", 0, 0, 0], ["V", "2d", 0, 0, 0.5], ["V", "4i", 0, 0.3329, 0], ["Mo", "4l", 0, 0.5, 0.2523], ["Mo", "8n", 0, 0.1678, 0.2533], ["Cr", "4j", 0, 0.3334, 0.5]], "relaxed_in": "r²SCAN", "starting_structure": "a calculated one from the Alexandria database"}, "ground_state": {"method": "r²SCAN", "program": "dft", "energy_above_hull_meV_per_atom": 74, "magnetic_order": "none"}, "notes_on_the_results": {"notes": ["The gradients are for atoms at rest. Vzz is the tensor's principal value of largest size, in 10²¹ V/m², and η its asymmetry. C_Q is the size of eQVzz/h, for ⁵¹V, which has spin 7/2 and Q = −52 mb (Stone, IAEA, INDC(NDS)-0833, 2021). A site's number counts its element's sites in the structure's order. None is given as a value, since a gradient at V didn't settle.", "The gradient at V1 didn't settle, since its Vzz of about +0.12 changes by 0.05 on a coarser mesh of k-points.", "At V2, Vzz = −0.65 along c and η = 0.02, so ⁵¹V has C_Q = 0.816 MHz and its highest NQR line at 0.175 MHz. A coarser mesh of k-points changes it by 5%.", "At V3, Vzz = +0.79 along c and η = 0.06, so ⁵¹V has C_Q = 0.993 MHz and its highest NQR line at 0.213 MHz.", "By Löwdin's projections, V2's d orbitals hold 3.92 electrons, and dxy + dx²−y² − (dxz + dyz)/2 − dz² is −0.01, with z along the axis of Vzz; V3's d orbitals hold 3.91 electrons, and dxy + dx²−y² − (dxz + dyz)/2 − dz² is +0.01, with z along the axis of Vzz. These counts move charge from anions to cations, so they compare only between sites with like neighbours, and to about 0.03 electron. A positive imbalance makes Vzz more positive, but uneven p orbitals, which aren't counted, often outweigh it.", "Vzz at other sites: Mo1 +0.69, Mo2 +0.74, Cr −0.48. Vzz at Mo1 is unsure, since it changes much with the k-points.", "At another element's site that isn't called unsure, a coarser mesh of k-points may change the gradient by up to a quarter, or by 0.04 × 10²¹ V/m² where it is small."]}, "run_times": {"this_property": ["r²SCAN single point with electric field gradients, 2 runs (12 atoms): 12 s (540 k-points) and 15 s (1,050 k-points) on 16 vCPUs (AMD EPYC).", "r²SCAN single point (12 atoms, 540 k-points): 18 s on 16 vCPUs (AMD EPYC).", "Together these used 12 vCPU-minutes."]}}